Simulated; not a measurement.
{"formula": "AgVF6", "space_group": "C2/m", "property": "refractive index and optical absorption", "method": {"name": "r²SCAN by independent particles, moved to HSE06's gap, without excitons, local fields, phonons or spin–orbit coupling", "program": "dft", "known_error": "In our tests on 54 crystals with direct gaps over 1.2 eV, it missed the refractive index measured below the gap by 3% on average, while Abbe numbers were about a quarter too high, and absorption near the edge was often only half the measured."}, "notes": ["The onsets share the error of HSE06's gap. In our tests on nine compounds of Cu with an early transition metal, HSE06 was usually too wide, by 0.3 eV on average, and in two such oxides of Ag it was within 0.25.", "Coordinates of k are in the reciprocal axes of the conventional cell.", "The remaining notes are on the crystal's structure and ground state.", "r²SCAN puts Cu's and Ag's filled d levels too high, so such a compound's gap is typically 1 to 2 eV too narrow, and can close."], "caution": "Some of these results are doubtful; see the notes after them.", "values": {"refractive_index_at_long_wavelengths": 1.99, "electronic_permittivity": 3.95, "refractive_index_at_589_nm": 2.53, "refractive_index_at_589_nm_by_polarisation": {"at 20° from c": 2.31, "along b": 2.63, "at 47° from a": 2.63}, "birefringence_at_long_wavelengths": 0.13, "birefringence_at_589_nm": 0.325, "abbe_number": null, "onset_of_direct_absorption_at_1_per_μm_eV": 2.19, "onset_above_band_gap_eV": 0.02, "onset_of_direct_absorption_at_10_per_μm_eV": 2.33, "direct_absorption_at_589_nm_per_μm": 0, "efficiency_of_an_ideal_solar_cell_0.5_μm_thick_by_direct_absorption_percent": 17.0}, "structure": {"cell": {"a": 8.079, "b": 6.165, "c": 5.184, "beta": 116.81}, "sites": [["Ag", "2a", 0, 0, 0], ["V", "2d", 0, 0.5, 0.5], ["F", "4i", 0.271, 0, 0.4714], ["F", "8j", 0.0702, 0.2954, 0.7736]], "relaxed_in": "r²SCAN", "starting_structure": "a calculated one, made by putting other elements into a structure from the Materials Project or the Crystallography Open Database and relaxing it with the learned potential PET-OMat"}, "ground_state": {"method": "r²SCAN", "program": "dft", "energy_above_hull_meV_per_atom": 9, "magnetic_order": "none"}, "notes_on_the_results": {"notes": ["Every transition is moved up by 1.07 eV, which makes the least direct gap 2.17 eV, as in HSE06. That is also its band gap.", "The transition across r²SCAN's least direct gap, at the zone-boundary point k = (1, 0, −0.5), is weak: its Kane energy 2|p|²/m is 0.11 eV, as a mean over polarisations. The first transition at that point whose mean Kane energy is 1 eV or more lies 2.99 eV higher.", "Some polarisation reaches 1 per μm at 2.17 eV, and at 2.29 eV all of them do, a spread of 0.13 eV. The first polarisation lies along b and the last perpendicular to the bc plane, 90° apart.", "Up to 9 eV, the mean ε₂, smoothed, has 5 peaks, of which the lowest in energy and the most prominent are 8.0 at 2.5 eV, 4.7 at 3.2 eV, 8.2 at 5.6 eV and 3.2 at 8.7 eV.", "The mean index doesn't rise from 656 nm to 486, where it is 2.30 and 2.14, so it has no Abbe number.", "Sunlight (AM1.5G) offers 11.2 mA/cm² above the band gap of 2.17 eV, of which a film 500 nm thick on a mirror, with no reflection at its front, absorbs 9.9. With only the radiative loss of a perfect absorber with that gap, a film's efficiency would be 17.0%.", "Spin–orbit coupling, which is left out, narrows the band gap by 0.06 eV, and may move the onsets by as much.", "The remaining notes are on the crystal's structure and ground state.", "The crystal's relaxation moved far from the starting structure.", "The crystal lies 9 meV per atom above another structure of this formula, one from Alexandria in space group R-3."]}, "run_times": {"this_property": ["HSE06 single point with band energies (8 atoms, 147 k-points, bands at 8 k-points): 13 s on 16 vCPUs (AMD EPYC).", "r²SCAN single point with independent-particle optics, 2 runs (8 atoms, 144 k-points): 9 s (1 k-point for the optics, 17 empty bands) and 2.4 min (31 empty bands) on 4 vCPUs (AMD EPYC).", "Together these used 14 vCPU-minutes."]}}